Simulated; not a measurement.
{"formula": "YPd3S4", "space_group": "Pm-3n", "property": "surface energy and work function", "of": {"face": "(1 0 0)", "termination": "half a plane of YPd2, with PdS4 at 1.67 Å beneath it as cut"}, "method": {"name": "r²SCAN on a slab", "program": "dft", "known_error": "In our r²SCAN tests, work functions were 0.2 eV too low on average and up to 0.7 (37 faces of 16 crystals), and five elements' mean surface energies within 21% of measurement; compounds' are untested."}, "notes": ["The surface stress is rough: in our test on one face of a metal, it went from 0.8 to 1.9 N/m with the mesh and the thickness.", "The cut leaves half of one plane on each side, and a face that ends in a whole plane can have very different values.", "The cut breaks 9.0 Pd–S (2.36 Å) and 9.0 Y–S (2.89 Å) bonds per nm², for the two new faces together.", "The slab is bare and stoichiometric. A learned potential (PET-OMat) chose its cut and starting positions, from which r²SCAN relaxed it. A reconstruction may have been missed, and no other thickness was tried."], "caution": "Some of these results are doubtful; see the notes after them.", "values": {"surface_energy_J_per_m2": 0.91, "work_function_eV": 3.97, "tensile_surface_stress_averaged_over_directions_N_per_m": -0.4, "outer_atoms_move_out_from_slab_middle_A": {"Y": -0.69, "Pd": -1.08}}, "structure": {"cell": {"a": 6.672}, "sites": [["Y", "2a", 0, 0, 0], ["Pd", "6c", 0.25, 0, 0.5], ["S", "8e", 0.25, 0.25, 0.25]], "relaxed_in": "r²SCAN", "starting_structure": "a calculated one from the Materials Project", "slab": {"atoms": 64, "thickness_A": 13.3, "surface_cell": {"a": 6.67, "b": 13.34, "gamma": 90.0}}}, "ground_state": {"method": "r²SCAN", "program": "dft", "energy_above_hull_meV_per_atom": 4, "magnetic_order": "none"}, "notes_on_the_results": {"notes": ["Relaxing forms new Pd–S bonds of 2.40 Å in place of severed ones.", "It moves Pd atoms by up to 2.0 Å, so the values are of a face that has rearranged, and may no longer end as it was cut."]}, "run_times": {"this_property": ["The learned potential PET-OMat, first guess at the structure, which DFT may not use (16 atoms): 8 s on 4 vCPUs (Intel Xeon).", "The learned potential PET-OMat, screening and relaxations of candidate slabs, 4 runs (at most 112 atoms): from 97 s (1 face) to 5.7 min (7 faces) on 16 vCPUs, summing to 12 min.", "r²SCAN relaxation in a fixed cell, 6 runs (cell with vacuum): from 44 s (48 atoms, 16 k-points, 5 steps) to 5.2 min (96 atoms, 12 k-points, 5 steps) on 16 vCPUs (Intel Xeon), summing to 18 min.", "r²SCAN single point, 8 runs: from 21 s (16 atoms, 756 k-points) to 3.5 min (64 atoms, 45 k-points, cell with vacuum) on 16 vCPUs, summing to 16 min.", "r²SCAN single point, 2 runs: 3.2 min (16 atoms, 612 k-points) and 8.4 min (32 atoms, 408 k-points) on 4 vCPUs (Intel Xeon).", "Together these used 13 vCPU-hours.", "These runs were for 6 cuts of its faces together."]}}